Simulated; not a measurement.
{"formula": "V2O3F", "space_group": "Imma", "property": "band gap and magnetic moments under pressure", "method": {"name": "r²SCAN+U (U = 1 eV on V), from cells of slightly less and more volume with the shape and atoms relaxed, at 0 K", "program": "dft", "known_error": "In our tests of r²SCAN on nine mostly stiff crystals without moments, the gap's dE/d ln V was on average 1.0 eV from the measured one and its dE/dP 7 meV per GPa, though a soft crystal's error per GPa can be many times that, and those tests say nothing of a magnet's slopes."}, "notes": ["The remaining notes are on the crystal's structure and ground state.", "In our tests on oxides, the gap in r²SCAN with a U missed measured ones by 0.5 eV on average, and was about as often too wide as too narrow.", "r²SCAN+U can choose the wrong magnetic order, or give one to a crystal that really has none."], "values": {"gap_slope_with_pressure_meV_per_GPa": null, "gap_slope_with_log_volume_eV": null, "least_direct_gap_slope_with_log_volume_eV": null, "log_moment_slope_with_log_volume": null, "hydrostatic_bulk_modulus_GPa": null}, "structure": {"cell": {"a": 5.929, "b": 6.29, "c": 6.759}, "sites": [["V", "4c", 0.25, 0.25, 0.25], ["V", "4e", 0, 0.25, 0.7044], ["O", "4e", 0, 0.25, 0.4443], ["O", "8g", 0.25, 0.5566, 0.25], ["F", "4e", 0, 0.25, 0.0477]], "relaxed_in": "r²SCAN+U (U = 1 eV on V)", "starting_structure": "a calculated one from the Materials Project"}, "ground_state": {"method": "r²SCAN+U", "program": "dft", "energy_above_hull_meV_per_atom": 0, "band_gap_eV": 0.41, "magnetic_order": "ferromagnetic"}, "notes_on_the_results": {"notes": ["Under pressure the stress doesn't follow the strain smoothly, as happens near a transition, so the numbers that follow may be far off, and don't count as results. With 2% less and more volume (steps of 0.02 in ln V), and the shape and atoms relaxed, in the same magnetic order, the pressure changes by +3.22 and −1.67 GPa, which is a bulk modulus of 122 GPa. Each 1% of volume changes a by −0.04%, b by 0.16% and c by 0.88%. The r²SCAN+U gap changes by −117 meV when squeezed and by +194 meV when stretched. Those make no single slope. The squeezed side alone gives a dE/d ln V of 5.85 eV and the stretched side 9.70, and neither counts as a result. The least direct gap changes by −81 meV when squeezed and by +112 meV when stretched. Those make no single slope. The squeezed side alone gives a dE/d ln V of 4.03 eV and the stretched side 5.59, and neither counts as a result. The integral of the spin density's size, which is 0.58 μB per atom, changes by −0.23% when squeezed and by −0.03% when stretched, so d ln m/d ln V is 0.05. The net moment doesn't change.", "The remaining notes are on the crystal's structure and ground state.", "The gap depends on the magnetic order: on the k-points of the final runs in r²SCAN+U, an order with opposed spins at +1.6 meV per V has a gap about 0.8 eV wider than the given order's."]}, "run_times": {"this_property": ["r²SCAN+U relaxation in a fixed cell, 8 runs (12 atoms, 288 k-points, spin-polarised): from 17 s (3 steps) to 39 s (6 steps) on 16 vCPUs (AMD EPYC), summing to 3.3 min.", "r²SCAN+U single point with band energies, 3 runs (12 atoms, 288 k-points, spin-polarised): from 10 s to 11 s (both of those: bands at 56 k-points) on 16 vCPUs (AMD EPYC), summing to 31 s.", "Together these used 62 vCPU-minutes."]}}